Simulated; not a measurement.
{"step": "CH3CH* + O* → CH3C* + OH*", "face": "Rh(100)", "about": "Part of a network of reactions for the thermal atomic layer deposition of Rh on itself. The slab was cut from the crystal at rev-vdW-DF2's lattice (a = 3.811 Å), and is 7.6 Å thick, with its lowest 60% of atoms held. In rev-vdW-DF2 its surface energy is 14% above that of the lowest face that was tried, (111). In rev-vdW-DF2's tests of this slab with Cl, CO and an adatom, a finer k-mesh than the energies' moved an energy of adsorption by up to 0.01 eV (0.6%), a wider cell (where the site was the same) by 0.007 eV (0.4%), and more held layers by 0.02 eV (1.1%), where the percentages are of those energies' mean size.", "method": "Plane-wave PAW DFT in our DFT code. rev-vdW-DF2 made the structures and vibrations, from starts that learned potentials proposed, and r²SCAN+rVV10, optB88-vdW and RPBE are single points on those structures. optB88-vdW is close kin to rev-vdW-DF2, so their agreement shows little, and RPBE has no dispersion, so it binds large fragments too weakly. A star marks what is adsorbed. Each fragment is alone in its cell on a clean face, where a film that grows is crowded and rough. Energies are electronic, with no zero-point energy unless they say so. The slab is Rh80, with its lowest 48 atoms held, in a cell of 1.16 nm² by 25 Å, with a dipole correction. Its k-mesh is 2×2 shifted for structures and 3×3 for energies, which are extrapolated from a Gaussian smearing of 0.2 eV. Each energy had a search for lower electronic states. rev-vdW-DF2's also tested for a magnet, and the other methods have spin only where it found one. Wavenumbers are with the slab held still, so by the reduced mass the stretch of a bond to one of its atoms is too low, by up to about half where that atom is much the lighter. Reactants and products are each at their lowest found, and apart, from runs that aren't among those timed here. Atoms count as bonded within 1.22 times the sum of their covalent radii plus 0.1 Å, and hollows of different stacking aren't told apart.", "search": "The learned potential PET-MAD began 18 scans and 40 guesses with the bonds half made, and refined the lowest, which it also tried at 24 other places. Another learned potential climbed from 32 copies of the lowest tops. DFT tried 1 of the lowest paths, and a lower one may exist. Moves between sites and conformers are taken to be faster than the step. One calculator jumped between all these structures, which is the likely cause of any warning on its trajectory's energy.", "known_errors": ["Against 15 barriers of small molecules on Ru, Rh, Ir and NiAl, derived from measurements (three are those of functionals that match molecular beams, one of them RPBE), the mean absolute error was 0.41 eV (46% of the mean size) in rev-vdW-DF2, 0.50 (55%) in r²SCAN+rVV10, 0.35 (39%) in optB88-vdW and 0.16 (18%) in RPBE. On average rev-vdW-DF2 put the 7 from the gas 0.56 eV (77%) too low, the 5 splittings on the surface 0.29 eV (31%) too low and the 3 recombinations 0.28 eV (22%) too high. In rev-vdW-DF2, 29 differences between them of over 0.2 eV (0.87 on average) were 58% off, and 86% had the right sign. So rev-vdW-DF2 missed our pass mark (0.2 eV and 25%, with differences under 50% off and 85% right in sign). RPBE met it. Trends between faces are barely tested. No measured case had a halogen, a precursor or a large ligand, or was on Mo or a silicide.", "A random 162 steps were searched again on PET-MAD alone, about three times as hard and from another seed. In rev-vdW-DF2 its top was over 0.1 eV lower (about 14% of a typical barrier) in 24, and that much higher in 11. Only 10 of the lower ones were converged saddles that lead to the products, and those were at most 0.5 eV lower.", "As a test of the program alone, VASP made r²SCAN+rVV10 single points on the same structures for 1099 steps of smaller fragments without spin. Its barriers differed from our DFT code's by a mean 0.004 eV (0.6% of their mean size), and by at most 0.03."], "outcome": "The top is a saddle that was converged on DFT's forces, with a negative curvature along its mode. DFT relaxations from its two sides gave the structures before and after it. Those could stop at 0.05 eV/Å, so either may be a shelf and no true minimum.", "top_above_the_reactants_eV": {"rev-vdW-DF2": 0.64, "r²SCAN+rVV10": 0.8, "optB88-vdW": 0.59, "RPBE": 0.56, "range": "0.24 eV, 37% of their mean size (0.21 eV without RPBE)"}, "reaction_energy_eV": {"rev-vdW-DF2": -0.84, "r²SCAN+rVV10": -0.83, "optB88-vdW": -0.84, "RPBE": -0.91, "range": "0.08 eV, 9% of their mean size (0.01 eV without RPBE)", "signs": "agree"}, "rates": {"about": "By transition-state theory, at kT/h over the highest in free energy of the top and the two sides, with no tunnelling, diffusion or count of equivalent paths. Where two fragments meet, a constant is per site, and is to be multiplied by both coverages. The adsorbate's atoms vibrate harmonically on a rigid slab, with imaginary modes and those under 50 cm⁻¹ raised to that, which understates the entropy of what is loosely bound.", "°C": [200, 300, 400], "forward": {"rev-vdW-DF2_zero_point_change_to_the_top_eV": -0.06, "rev-vdW-DF2_prefactor_over_the_top_at_300_°C_per_s": "2.3e+12", "log10_rate_constant_per_s": {"rev-vdW-DF2": [6.2, 7.3, 8.0], "r²SCAN+rVV10": [4.5, 5.9, 6.9], "optB88-vdW": [6.7, 7.7, 8.4], "RPBE": [7.0, 7.9, 8.6], "range": [2.5, 2.0, 1.7], "range_without_RPBE": [2.2, 1.8, 1.5]}}, "backward": {"rev-vdW-DF2_zero_point_change_to_the_top_eV": -0.14, "rev-vdW-DF2_prefactor_over_the_top_at_300_°C_per_s": "1.2e+12", "log10_rate_constant_per_s": {"rev-vdW-DF2": [-2.2, 0.3, 2.1], "r²SCAN+rVV10": [-3.8, -1.0, 0.9], "optB88-vdW": [-1.7, 0.7, 2.4], "RPBE": [-2.2, 0.3, 2.1], "range": [2.1, 1.7, 1.5], "range_without_RPBE": [2.1, 1.7, 1.5]}}}, "in_rev-vdW-DF2": {"apart": {"CH3CH*": "C to 4 Rh; H to 2 Rh", "O*": "O to 4 Rh", "CH3C*": "C to 4 Rh", "OH*": "O to 2 Rh"}, "along_the_path": {"before": {"eV_against_the_top_on_the_structures_mesh": -0.47, "parting_C1–H2_Å": 1.1, "forming_H2–O7_Å": 2.23, "bonded": "C to 2 Rh; O to 2 Rh"}, "top": {"eV_against_the_top_on_the_structures_mesh": 0.0, "parting_C1–H2_Å": 1.3, "forming_H2–O7_Å": 1.33, "bonded": "C to 2 Rh; O to 2 Rh"}, "after": {"eV_against_the_top_on_the_structures_mesh": -1.42, "parting_C1–H2_Å": 3.42, "forming_H2–O7_Å": 0.98, "bonded": "C to 4 Rh; O to 2 Rh"}}, "at_the_top": {"bonds_to_the_slab_Å": {"C1–Rh(s)": [1.97, 1.97], "O7–Rh(s)": [1.97, 1.97]}, "own_bonds_Å": {"C1–H2": 1.3, "C1–C3": 1.49, "C3–H4": 1.1, "C3–H5": 1.11, "C3–H6": 1.1}, "bader_charge_e": -0.71, "bader_charges_e": {"C1": -0.37, "H2": 0.34, "C3": 0.02, "H4": 0.04, "H5": 0.02, "H6": 0.04, "O7": -0.79}, "work_function_eV": {"clean": 5.37, "with_it": 5.12}, "d_band_centre_of_the_bonded_atoms_when_clean_eV": -1.69, "largest_move_of_a_slab_atom_Å": 0.12, "wavenumbers_cm-1": "1296i 123 124 139 247 378 412 428 469 564 852 921 946 1087 1187 1319 1379 1391 2880 2946 2968", "structure_Å": "C1 0.00 0.00 1.53; H2 1.29 0.00 1.66; C3 -0.76 0.00 2.81; H4 -0.51 -0.89 3.41; H5 -1.85 -0.01 2.62; H6 -0.53 0.90 3.40; O7 2.61 0.00 1.46; Rh(s) 0.01 -1.36 0.10; Rh(s) 0.01 1.36 0.10; Rh(s) 2.77 -1.40 0.10; Rh(s) 2.77 1.41 0.10"}}, "run_times": ["a search for a fragment's poses with the learned potential PET-MAD (86 atoms): 167 s on 16 vCPUs (AMD EPYC).", "a search for a step's saddles with the learned potential PET-MAD (87 atoms): 2,891 s on 16 vCPUs (AMD EPYC).", "rev-vdW-DF2 search for a saddle and its ends in our DFT code, with the learned potential PET-MAD choosing the steps (87 atoms): 578 s on 16 vCPUs (AMD EPYC).", "rev-vdW-DF2 relaxation of a slab in our DFT code (80 atoms): 67 s on 16 vCPUs (Intel Xeon).", "rev-vdW-DF2 single point on a slab in our DFT code, with a search for lower electronic states, 3 runs (80 to 87 atoms): 36 to 931 s each on 16 vCPUs (AMD EPYC).", "r²SCAN+rVV10 single point on a slab in our DFT code, with a search for lower electronic states, 2 runs (80 to 87 atoms): 157 to 522 s each on 16 vCPUs (AMD EPYC, Intel Xeon).", "optB88-vdW single point on a slab in our DFT code, with a search for lower electronic states, 2 runs (80 to 87 atoms): 102 to 129 s each on 16 vCPUs (Intel Xeon).", "RPBE single point on a slab in our DFT code, with a search for lower electronic states, 2 runs (80 to 87 atoms): 109 to 153 s each on 16 vCPUs (Intel Xeon).", "searches for saddles and their ends with a learned potential, and not DFT (87 atoms): 36 s on one shared H100.", "rev-vdW-DF2 force constants of an adsorbate by finite differences in our DFT code, 2 runs (87 atoms): 487 to 695 s each on 16 vCPUs (AMD EPYC, Intel Xeon)."]}